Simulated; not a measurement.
{"formula": "C13H10BrN3O", "space_group": "P-1", "property": "Bader charges", "method": {"name": "r²SCAN+rVV10, with Bader's analysis of the density", "program": "our DFT code", "known_error": "In our tests on over 100 crystals, our DFT code's and VASP's mean charges of an element differed by 0.01 e in the median, and by about 0.3 e at most, in perchlorates, where our DFT code's match a calculation with all the electrons."}, "notes": ["Sites are numbered by element in the order of the structure's list, and are given only where an element's atoms differ by 0.05 e or more.", "A Bader charge is not an oxidation state: in a salt it's usually smaller, and in an alloy it also counts how the atoms share the space.", "Our own script averages the atoms' charges, and gives any maximum of the density on a bond between two like atoms of a non-metal or metalloid to those atoms.", "The remaining notes are on the crystal's structure and ground state.", "In a crystal of molecules, the gap in r²SCAN+rVV10 was typically 35 to 45% narrower than by G₀W₀ in our tests."], "values": {"mean_charges_e": {"C": 0.32, "H": 0.11, "O": -1.26, "N": -1.31, "Br": -0.06}, "charges_of_unlike_sites_e": {"C1": -0.1, "C2": 0.44, "C3": 0.05, "C4": -0.04, "C5": 0.59, "C6": -0.04, "C7": -0.04, "C8": 1.93, "C9": 1.09, "C10": -0.04, "C11": -0.05, "C12": 0.36, "C13": -0.02, "H1": 0.55, "H2": 0.03, "H3": 0.04, "H4": 0.06, "H5": 0.07, "H6": 0.07, "H7": 0.09, "H8": 0.07, "H9": 0.06, "H10": 0.06}, "mean_basin_volumes_Å3": {"C": 9.5, "H": 6.2, "O": 18.3, "N": 14.0, "Br": 35.1}}, "structure": {"cell": {"a": 4.003, "b": 10.297, "c": 14.474, "alpha": 107.14, "beta": 90.78, "gamma": 98.67}, "sites": [["C", "2i", 0.0242, 0.4197, 0.3417], ["C", "2i", 0.0518, 0.7809, 0.6106], ["C", "2i", 0.1046, 0.354, 0.4088], ["C", "2i", 0.1719, 0.3083, 0.0151], ["C", "2i", 0.1989, 0.6471, 0.7386], ["C", "2i", 0.2468, 0.3611, 0.9385], ["C", "2i", 0.2329, 0.1771, 0.01], ["C", "2i", 0.2583, 0.9985, 0.6157], ["C", "2i", 0.2726, 0.84, 0.694], ["C", "2i", 0.3927, 0.2849, 0.858], ["C", "2i", 0.3765, 0.1004, 0.9291], ["C", "2i", 0.3672, 0.9264, 0.2316], ["C", "2i", 0.4622, 0.1548, 0.8535], ["H", "2i", 0.0892, 0.1269, 0.4983], ["H", "2i", 0.0632, 0.3684, 0.0786], ["H", "2i", 0.1975, 0.463, 0.9421], ["H", "2i", 0.1717, 0.1358, 0.0696], ["H", "2i", 0.2623, 0.5932, 0.7888], ["H", "2i", 0.1935, 0.9834, 0.2074], ["H", "2i", 0.2779, 0.4049, 0.4715], ["H", "2i", 0.2257, 0.8581, 0.2676], ["H", "2i", 0.4563, 0.327, 0.7989], ["H", "2i", 0.4259, -0.0019, 0.9243], ["O", "2i", 0.317, 0.1078, 0.5957], ["N", "2i", 0.0468, 0.8799, 0.5646], ["N", "2i", 0.3492, 0.7786, 0.7574], ["N", "2i", 0.3963, 0.973, 0.6953], ["Br", "2i", 0.2323, 0.6043, 0.3593]], "relaxed_in": "r²SCAN+rVV10", "starting_structure": "a measured one from the Crystallography Open Database"}, "ground_state": {"method": "r²SCAN+rVV10", "program": "our DFT code", "energy_above_hull_meV_per_atom": 238, "magnetic_order": "none"}, "notes_on_the_results": {"notes": ["The remaining notes are on the crystal's structure and ground state.", "Its volume ends 7% smaller than in the measured structure from which it began. The calculation leaves out thermal and zero-point expansion."]}, "run_times": {"this_property": ["Our DFT code, r²SCAN+rVV10 single point with Bader charges (56 atoms, 96 k-points): 38 s on 16 vCPUs (AMD EPYC)."]}}